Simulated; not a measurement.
{"formula": "Ba8Rh2Ag", "space_group": "C2/m", "property": "electric field gradients and quadrupole couplings", "method": {"name": "r²SCAN", "program": "dft", "known_error": "These runs use the DFT code's usual PAW data, as the ground state did."}, "notes": ["The gradients are for atoms at rest. Vzz is the tensor's principal value of largest size. A coupling is the size of eQVzz/h, for the isotope's tabulated quadrupole moment Q (Stone, IAEA, INDC(NDS)-0833, 2021). A site's number counts its element's sites in the structure's order.", "The gradients are those of the magnetic state, whose order, uneven filling of the orbitals or slight distortion can give a site a gradient or an asymmetry that the structure's symmetry forbids. Where it makes a site's atoms differ, the largest is given. An NQR line leaves out the hyperfine field of that order, which would split it."], "caution": "Some of these results are doubtful; see the notes after them.", "structure": {"cell": {"a": 17.161, "b": 8.048, "c": 7.614, "beta": 106.78}, "sites": [["Ba", "4i", 0.1791, 0, 0.3926], ["Ba", "4i", 0.4156, 0, 0.7158], ["Ba", "8j", 0.1369, 0.2439, 0.8589], ["Rh", "4i", 0.2694, 0, 0.7929], ["Ag", "2a", 0, 0, 0]], "relaxed_in": "r²SCAN", "starting_structure": "a calculated one from the Alexandria database"}, "values": {"sites": {"Ba1": {"Vzz_1e21_V_per_m2": -4.62, "asymmetry": 0.23, "Vzz_axis": "at 39° to its shortest bond (to Rh)", "isotope": "137Ba", "quadrupole_coupling_size_MHz": 26.4, "highest_NQR_line_MHz": 13.3}, "Ba2": {"Vzz_1e21_V_per_m2": 4.91, "asymmetry": 0.75, "Vzz_axis": "at 22° to its shortest bond (to Rh)", "isotope": "137Ba", "quadrupole_coupling_size_MHz": 28.0, "highest_NQR_line_MHz": 15.3}, "Ba3": {"Vzz_1e21_V_per_m2": 5.64, "asymmetry": 0.25, "Vzz_axis": "at 46° to its shortest bond (to Rh)", "isotope": "137Ba", "quadrupole_coupling_size_MHz": 32.2, "highest_NQR_line_MHz": 16.3}, "Rh": {"Vzz_1e21_V_per_m2": 7.07, "asymmetry": 0.77}, "Ag": {"Vzz_1e21_V_per_m2": 7.57, "asymmetry": 0.38}}}, "ground_state": {"method": "r²SCAN", "program": "dft", "energy_above_hull_meV_per_atom": 94, "magnetic_order": "ferromagnetic", "kind_of_order_is_decided_in_this_method": false}, "notes_on_the_results": {"notes": ["At Rh and Ag, a coarser mesh of k-points may change the gradient by up to a quarter, or by 0.04 × 10²¹ V/m² where it is small.", "The remaining notes are on the crystal's structure and ground state.", "The magnetic order is undecided, since no order with opposed spins was tried. DFT often gives a metal weak moments that the real one lacks, so this one's may not be real."]}, "run_times": {"this_property": ["r²SCAN single point with electric field gradients (11 atoms, 420 k-points, spin-polarised): 6.1 min on 16 vCPUs (Intel Xeon).", "r²SCAN single point with electric field gradients on a coarser k-mesh as a check (11 atoms, 192 k-points, spin-polarised): 4.2 min on 16 vCPUs (Intel Xeon).", "Together these used 2.8 vCPU-hours."]}}